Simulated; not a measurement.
{"formula": "RbNaIn2Br4", "space_group": "P2/m", "property": "effective masses", "method": {"name": "r²SCAN+rVV10 without spin–orbit coupling or phonons, as the bare bands' conductivity masses, averaged over each edge's carriers at 300 K", "program": "The DFT code and BoltzTraP2 26.3.1", "known_error": "In our tests against HSE06 with spin–orbit coupling, r²SCAN's mean masses were 8% off for the electrons of 12 semiconductors and 13% off for the holes of nine, which were mostly too light."}, "notes": ["A carrier's mass is the harmonic mean over directions.", "The distance to the next band is the least at one k-point, among the states within 0.1 eV of the edge.", "Spin–orbit coupling on its heavy atoms can change the masses markedly.", "Coordinates of k are in the reciprocal axes of the conventional cell.", "The remaining notes are on the crystal's structure and ground state.", "The gap of a halide in r²SCAN+rVV10 is typically 25 to 35% too narrow, by our tests."], "caution": "Some of these results are doubtful; see the notes after them.", "structure": {"cell": {"a": 7.927, "b": 4.547, "c": 8.077, "beta": 108.84}, "sites": [["Rb", "1a", 0, 0, 0], ["Na", "1e", 0.5, 0.5, 0], ["In", "1f", 0, 0.5, 0.5], ["In", "1g", 0.5, 0, 0.5], ["Br", "2m", 0.2731, 0, 0.7682], ["Br", "2n", 0.2691, 0.5, 0.2414]], "relaxed_in": "r²SCAN+rVV10", "starting_structure": "a calculated one from the Alexandria database"}, "values": {"electron_mass_mₑ": 0.67, "electron_masses_by_direction_mₑ": {"at 10° from [101]": 0.49, "along b": 0.69, "at 9° from [10−1]": 1.1}, "electron_density_of_states_mass_mₑ": 0.86, "effective_density_of_conduction_states_at_300_K_per_cm3": 2e+19, "conduction_bottom_at": "zone-boundary point k = (0.5, 0.5, −0.5)", "distance_to_the_next_conduction_band_eV": 0.52, "hole_mass_mₑ": 2.2, "hole_masses_by_direction_mₑ": {"at 5° from c": 1.2, "along b": 3.0, "at 5° from the normal to the bc plane": 4.4}, "hole_density_of_states_mass_mₑ": 3.1, "effective_density_of_valence_states_at_300_K_per_cm3": 1.4e+20, "valence_top_at": "zone-boundary point k = (0.5, 0.5, 0)", "distance_to_the_next_valence_band_eV": 0.69}, "ground_state": {"method": "r²SCAN+rVV10", "program": "dft", "energy_above_hull_meV_per_atom": 83, "magnetic_order": "none"}, "notes_on_the_results": {"notes": ["HSE06 puts the conduction bottom at zone-boundary point k = (0, 0, 0.5), so the electrons' masses may differ from these."]}, "run_times": {"this_property": ["r²SCAN+rVV10 single point with band energies, 5 runs (8 atoms, 32 k-points): from 4 s (bands at 63 k-points) to 20 s (bands at 320 k-points) on 16 vCPUs, summing to 67 s.", "r²SCAN+rVV10 single point with band energies (8 atoms, 32 k-points, bands at 5 k-points): 11 s on 4 vCPUs (Intel Xeon).", "BoltzTraP2, band interpolation and Boltzmann transport (8 atoms, 3 bands, 575 irreducible k-points): 23 s on 4 vCPUs (AMD EPYC).", "Together these used 20 vCPU-minutes."]}}